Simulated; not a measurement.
{"formula": "SmMg2H7", "space_group": "P4_12_12", "property": "orbital make-up of the electronic states", "method": {"name": "r²SCAN, with Löwdin's projections of the states", "program": "our DFT code", "known_error": "In our tests on 61 crystals, our DFT code and VASP agreed within 0.05 eV on a centre and 1 point on a share nine times in ten, but another choice of orbitals often changes a share by 10 to 60% of itself, and typically moves a centre by 0.1 eV, or by 0.3 for an early metal's d and 0.7 for a metal's p."}, "notes": ["Our DFT code projects the states on free atoms' orbitals, made orthogonal by Löwdin's method, and our own script averages over energy, so counts and shares are approximate.", "A shell's centre is the mean energy of the middle 80% of its filled states, over all its element's atoms, and its marks are the means around their 10% and 90% points. Its count includes its share of the bonds, so a formally empty shell has one too.", "Energies are from the valence-band top, and states are counted down to −12 eV, or −17 for Sm 5d. A shell may have gaps between its marks, so its centre is a mean and needn't be a level. Weight in a distant band can pull a mark far out, and the centre too.", "The shares of the highest filled and the lowest empty state are means over any states that are degenerate with them. Those within 0.3 eV can differ, since a flatter band nearby can outweigh that state.", "The rest of the states lies in shells that aren't named, such as most elements' outer s, or in no orbital, as between the atoms. Most metals' empty p shells aren't projected on, so their neighbours' counts and shares take in part of that weight.", "The d shell of Sm is wide enough to take in part of the neighbours' states, so its weight in the filled states can be too high.", "The remaining notes are on the crystal's structure and ground state.", "Sm is calculated as trivalent, with its 4f electrons held in the core, so their moment and levels are left out. Its PAW file is pslibrary's, regenerated with an added f projector that was set by agreement with VASP.", "Sm's empty 4f level may really lie below the conduction band, and narrow the gap.", "The gap in r²SCAN is usually too narrow, unless a real 4f level lies inside it."], "values": {"filled_shells": {"Sm 5d": {"electrons_per_atom": 2.2, "centre_eV": -2.62, "lower_mark_eV": -4.6, "upper_mark_eV": -0.9}, "H 1s": {"electrons_per_atom": 1.4, "centre_eV": -2.84, "lower_mark_eV": -5.7, "upper_mark_eV": -0.6}}, "shares_within_0.3_eV_of_the_valence_band_top_percent": {"H 1s": 85, "Sm 5d": 9, "the rest": 5}, "shares_within_0.3_eV_of_the_conduction_band_bottom_percent": {"Sm 5d": 72, "H 1s": 6, "the rest": 22}, "shares_of_the_highest_filled_state_percent": {"H 1s": 87, "Sm 5d": 8, "the rest": 4}, "shares_of_the_lowest_empty_state_percent": {"Sm 5d": 74, "H 1s": 4, "the rest": 22}}, "structure": {"cell": {"a": 6.198, "c": 9.351}, "sites": [["Sm", "4a", 0.2275, 0.2275, 0], ["Mg", "8b", 0.0302, 0.738, 0.9006], ["H", "4a", 0.7462, 0.7462, 0], ["H", "8b", 0.0261, 0.9615, 0.3777], ["H", "8b", 0.065, 0.4233, 0.824], ["H", "8b", 0.1586, 0.6909, 0.5041]], "relaxed_in": "r²SCAN", "starting_structure": "a calculated one from the Materials Project"}, "ground_state": {"method": "r²SCAN", "program": "our DFT code", "energy_above_hull_meV_per_atom": 33, "magnetic_order_without_4f_moments": "none"}, "run_times": {"this_property": ["Our DFT code, r²SCAN single point with density of states (40 atoms, 48 k-points, 486-point k-mesh for the density of states): 37 s on 16 vCPUs (AMD EPYC)."]}}